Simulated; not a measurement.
{"formula": "MnV2O4", "space_group": "Fd-3m", "property": "relaxed structure and ground state", "method": {"name": "optB88-vdW", "program": "VASP 6.6.1", "in_general": "The crystal is relaxed with density functional theory in VASP, a plane-wave PAW code, using optB88-vdW, a nonlocal van der Waals functional, with spin. DFT starts from a learned potential's guess (PET-MAD or PET-OMat) where that lies near the starting structure, and from the starting structure too where the guess goes far. A few collinear magnetic orders are tried wherever a moment survives, and the relaxation keeps the starting symmetry unless such an order lowers it. All this is at 0 K, for perfectly ordered crystals, without zero-point energy, spin–orbit coupling or a Hubbard U. VASP gives the energies, forces and stresses, and our own optimiser moves the atoms and the cell, with the stress corrected for the finite cutoff.", "caveats": ["This functional's exchange is a GGA's, which makes a magnetic insulator's gap far too narrow, or closes it. In our test rev-vdW-DF2 gave NiCl₂ 1.0 eV, where HSE06 gave 4.2.", "The ground state's runs didn't search the filling of the open d or f shell, so a state of lower energy, perhaps with a gap, may have been missed."]}, "notes": ["This functional's exchange is a GGA's, which makes a magnetic insulator's gap far too narrow, or closes it. In our test rev-vdW-DF2 gave NiCl₂ 1.0 eV, where HSE06 gave 4.2."], "structure": {"origin_choice": 2, "cell": {"a": 8.455}, "sites": [["Mn", "8a", 0.125, 0.125, 0.125], ["V", "16d", 0.5, 0.5, 0.5], ["O", "32e", 0.2612, 0.2612, 0.2612]], "relaxed_in": "optB88-vdW", "starting_structure": "a measured one from the Crystallography Open Database", "before_relaxation": {"space_group": "Fd-3m", "origin_choice": 2, "cell": {"a": 8.52}, "sites": [["Mn", "8a", 0.125, 0.125, 0.125], ["V", "16d", 0.5, 0.5, 0.5], ["O", "32e", 0.2633, 0.2633, 0.2633]]}}, "values": {"volume_Å3_per_atom": 10.79, "density_g_per_cm3": 4.85, "formation_energy_eV_per_atom": -2.295, "band_gap_eV": 0.0, "magnetic_order": "ferrimagnetic", "net_spin_moment_μB_per_formula_unit": 1.0, "largest_atomic_spin_moment_μB": 3.68}, "measured": ["Measured at an unlisted temperature: a = 8.520 Å (Comptes Rendus Hebdomadaires des Seances de l'Academie des Sciences 255, 2244, 1962; COD 9014940). The relaxed volume is 2.3% smaller. In the measured cell, the relaxed fractional coordinates put every atom within 0.04 Å of its measured place."], "notes_on_the_results": {"notes": ["Relaxed MnV₂O₄: space group Fd-3m, 14 atoms in the primitive cell, 10.79 Å³ per atom, 4.85 g/cm³", "Neighbours: Mn has 4 O at 1.99 Å [MnO₄ tetrahedron]. V has 6 O at 2.02 Å [VO₆ octahedron, angles 85 to 95°]. O has 1 Mn at 1.99 Å and 3 V at 2.02 Å. The shortest V–V distance is 2.99 Å, Mn–V 3.51 Å and Mn–Mn 3.66 Å.", "Formation energy: −2.295 eV per atom, from antiferromagnetic γ-Mn (space group I4/mmm, not its usual form), bcc V (space group Im-3m) and O₂ molecules.", "Magnetism: undecided, since the lowest states are too close to rank with confidence. One has opposed spins and no net moment, and the results here are for another, which is ferrimagnetic, with a net moment of 1.00 μB per formula unit (μ₀M = 0.155 T). Spins are parallel out to 2.99 Å, and opposed in all of the Mn–V pairs at 3.51 Å and in none of the Mn–Mn pairs at 3.66 Å. The moments within atomic spheres, whose radii are about 0.4 of each atom's shortest bond and so grow with it, are Mn 3.68, V −1.38 μB.", "This is the lowest state found from 12 collinear starts. On the structure relaxed from parallel spins, rougher runs with fewer k-points give the states these energies in meV per Mn or V atom, by the share of pairs that are opposed: this order (none of V–V at 3.01 Å, all of Mn–V at 3.53 Å and none of Mn–Mn at 3.68 Å), −103; half of V–V at 3.01 Å, 3/4 of Mn–V at 3.53 Å and none of Mn–Mn at 3.68 Å, −90; 2/3 of V–V at 3.01 Å, half of Mn–V at 3.53 Å and half of Mn–Mn at 3.68 Å, −83; parallel, 0. With each relaxed and with the full k-points, this state lies 108 meV per Mn or V atom below parallel spins. Started afresh on this state's own structure, with no atom moved, parallel spins lie 111 meV per Mn or V atom above it. The list leaves out further states, from −80 up.", "Band gap (optB88-vdW): none, so it is a metal. The spin polarisation at the Fermi level, averaged over about 0.1 eV, is 97%, in favour of the minority spin."]}, "run_times": {"this_calculation": ["VASP, optB88-vdW single point, 20 runs (14 atoms, spin-polarised): from 49 s (3×3×3 k-mesh, light settings) to 4.1 min (432 k-points) on 16 vCPUs, summing to 38 min.", "VASP, optB88-vdW single point, 4 runs (28 atoms, spin-polarised): from 3.0 min (64 k-points, light settings) to 25 min (216 k-points) on 32 vCPUs, summing to 35 min.", "The learned potential PET-OMat, finite-difference Hessian to precondition DFT's relaxation, 4 runs: from 9 s (14 atoms) to 13 s (28 atoms) on 4 vCPUs (Intel Xeon), summing to 41 s.", "VASP, optB88-vdW relaxation, 3 runs (14 atoms, 5×5×5 k-mesh, spin-polarised): from 3.3 min to 8.0 min (both of those: 4 steps) on 16 vCPUs, summing to 15 min.", "VASP, optB88-vdW relaxation (28 atoms, 64 k-points, spin-polarised, 7 steps): 43 min on 32 vCPUs (Intel Xeon).", "VASP, optB88-vdW single point with band energies (14 atoms, 432 k-points, bands at 49 k-points, spin-polarised): 6.6 min on 16 vCPUs (Intel Xeon).", "Together these used 58 vCPU-hours."]}}